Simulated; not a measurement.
{"formula": "K2CeBiS4", "space_group": "P2/m", "property": "effective masses", "method": {"name": "r²SCAN+rVV10 without spin–orbit coupling or phonons, as the bare bands' conductivity masses, averaged over each edge's carriers at 300 K", "program": "The DFT code and BoltzTraP2 26.3.1", "known_error": "We have no test on magnets or on bands as narrow as its holes', whose masses depend strongly on the functional, and whose real carriers often hop as small polarons."}, "notes": ["A carrier's mass is the harmonic mean over directions.", "The distance to the next band is the least at one k-point, among the states within 0.1 eV of the edge.", "A density-of-states mass is that of one band with both spins which would hold as many carriers.", "The moments are held in their order, which a real crystal may have lost at 300 K. Another order, even of nearly the same energy, can halve or double a heavy mass.", "Values are capped at 50 mₑ. A heavier mass is only rough, and the interpolation's noise can make it far too light.", "Coordinates of k are in the reciprocal axes of the conventional cell.", "The remaining notes are on the crystal's structure and ground state.", "r²SCAN leaves the 4f electron of trivalent Ce at the Fermi level, which can make an insulator a metal. A partly filled 4f shell has several states in r²SCAN, and a calculation can end in one that is up to 0.1 eV per atom above the lowest.", "The ground state's two gaps alone don't show whether spin–orbit coupling has inverted the bands.", "Beside the open 4f shell of trivalent Ce, Eu or Yb, the gap in r²SCAN+rVV10 usually opens at the 4f levels, and was 4 to 8 times too narrow in our tests on five oxides.", "With spin–orbit coupling a gap in r²SCAN+rVV10 is usually too narrow, unless the bands are inverted, so it needn't be nearer the real one than the gap without.", "r²SCAN+rVV10 can choose the wrong magnetic order, or give one to a crystal that really has none."], "caution": "Some of these results are doubtful; see the notes after them.", "values": {"electron_mass_mₑ": 0.51, "electron_masses_by_direction_mₑ": {"along b": 0.23, "at 5° from the normal to the bc plane": 0.81, "at 5° from c": 2.9}, "electron_density_of_states_mass_mₑ": 0.57, "effective_density_of_conduction_states_at_300_K_per_cm3": 1.1e+19, "conduction_bottom_at": "zone-boundary point k = (0, 0, 0.5)", "distance_to_the_next_conduction_band_of_its_spin_eV": 0.44, "distance_to_the_conduction_bottom_of_the_other_spin_eV": 0.03, "hole_mass_mₑ": "over 50", "hole_masses_by_direction_mₑ": {"along b": 20, "at 3° from [10−1]": "over 50", "at 7° from [101]": "over 50"}, "hole_density_of_states_mass_mₑ": 16, "effective_density_of_valence_states_at_300_K_per_cm3": 1.5e+21, "valence_top_at": "zone-boundary point k = (0, 0.5, 0)", "distance_to_the_next_valence_band_of_its_spin_eV": 1.78, "distance_to_the_valence_top_of_the_other_spin_eV": 1.79}, "structure": {"cell": {"a": 7.215, "b": 4.167, "c": 7.671, "beta": 108.25}, "sites": [["K", "1a", 0, 0, 0], ["K", "1e", 0.5, 0.5, 0], ["Ce", "1f", 0, 0.5, 0.5], ["Bi", "1g", 0.5, 0, 0.5], ["S", "2m", 0.239, 0, 0.7116], ["S", "2n", 0.2637, 0.5, 0.2875]], "relaxed_in": "r²SCAN+rVV10", "starting_structure": "a calculated one from the Alexandria database"}, "ground_state": {"method": "r²SCAN+rVV10", "program": "dft", "energy_above_hull_meV_per_atom": 1, "magnetic_order": "ferromagnetic", "kind_of_order_is_decided_in_this_method": false}, "notes_on_the_results": {"notes": ["Spin–orbit coupling, which is left out, takes much of r²SCAN+rVV10's gap, so the real masses may be far from these, and even several times lighter.", "Holes, whose edge lies at the zone-boundary point k = (0, 0.5, 0): 20.2 mₑ along b, 1200 at 3° from [10−1] and 2100 at 7° from [101], with a harmonic mean of 59. Their density-of-states mass, that of one band with both spins which would hold as many carriers as all their valleys do, is 15.6 mₑ. At the edge's own wavevector, the next band of its spin lies 1.79 eV lower. Among the states within 0.1 eV of the edge, that vertical distance falls to about 1.78 eV. The other spin's edge lies about 1.79 eV lower.", "The gap of these bands, 0.64 eV, is well under HSE06's, 2.75, so a light band's mass is probably too light.", "The conduction band may be cerium's 4f, which r²SCAN misplaces.", "The remaining notes are on the crystal's structure and ground state.", "The magnetic order is undecided, since the lowest states are too close to rank with confidence.", "The gap depends on the order: in r²SCAN+rVV10 and on the same k-points, another state, with opposed spins and no net moment, has a gap that is 0.05 eV wider."]}, "run_times": {"this_property": ["r²SCAN+rVV10 single point with band energies, 6 runs (8 atoms, 288 k-points, spin-polarised): from 43 s (bands at 221 k-points) to 1.7 min (bands at 320 k-points) on 16 vCPUs, summing to 6.9 min.", "BoltzTraP2, band interpolation and Boltzmann transport (8 atoms, 5 bands, 537 irreducible k-points): 26 s on 4 vCPUs (AMD EPYC).", "Together these used 1.9 vCPU-hours."]}}